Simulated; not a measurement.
{"formula": "ScF3", "space_group": "Pm-3m", "property": "relaxed structure and ground state", "method": {"name": "r²SCAN+rVV10", "program": "dft", "in_general": "The crystal is relaxed with density functional theory in a plane-wave PAW code, using r²SCAN+rVV10, with spin. That is r²SCAN, a meta-GGA functional, with the nonlocal rVV10 term for dispersion forces. DFT starts from a learned potential's guess (PET-MAD or PET-OMat) where that lies near the starting structure, and from the starting structure too where the guess goes far. A few collinear magnetic orders are tried wherever a moment survives, and the relaxation keeps the starting symmetry unless such an order lowers it. All this is at 0 K, for perfectly ordered crystals, without zero-point energy, spin–orbit coupling or a Hubbard U."}, "values": {"volume_Å3_per_atom": 16.26, "density_g_per_cm3": 2.6, "formation_energy_eV_per_atom": -4.271, "cohesive_energy_eV_per_atom": 5.99, "band_gap_eV": 7.02, "least_direct_gap_eV": 7.54, "magnetic_order": "none"}, "structure": {"cell": {"a": 4.022}, "sites": [["Sc", "1a", 0, 0, 0], ["F", "3d", 0.5, 0, 0]], "relaxed_in": "r²SCAN+rVV10", "starting_structure": "a measured one from the Crystallography Open Database", "before_relaxation": {"space_group": "Pm-3m", "cell": {"a": 4.012}, "sites": [["Sc", "1a", 0, 0, 0], ["F", "3d", 0.5, 0, 0]]}}, "measured": ["Measured at 300 K: a = 4.012 Å (Hu et al., Journal of the American Chemical Society, 2014; COD 4127282). The relaxed volume is 0.8% larger."], "notes_on_the_results": {"notes": ["Relaxed ScF₃: space group Pm-3m, 4 atoms in the primitive cell, 16.26 Å³ per atom, 2.60 g/cm³", "Neighbours: Sc has 6 F at 2.01 Å [ScF₆ octahedron]. F has 2 Sc at 2.01 Å (180° apart).", "Formation energy: −4.271 eV per atom, from hcp Sc (space group P6_3/mmc, ferromagnetic in r²SCAN+rVV10, unlike the real metal; the moments lower it by about 40 meV per atom) and F₂ molecules.", "Magnetism: no moments survive from a start with parallel spins.", "Band gap (r²SCAN+rVV10): 7.02 eV, indirect, from R to Γ. The least direct gap is 7.54 eV, at Γ."]}, "run_times": {"this_calculation": ["r²SCAN+rVV10 single point, 2 runs (4 atoms): 2 s (9×9×9 k-mesh) and 4 s (128 k-points, spin-polarised) on 4 vCPUs (Intel Xeon).", "r²SCAN+rVV10 relaxation (4 atoms, 128 k-points, 4 steps): 6 s on 4 vCPUs (Intel Xeon).", "r²SCAN+rVV10 single point with band energies, 2 runs (4 atoms, 128 k-points): 2 s (bands at 45 k-points) and 2 s (bands at 4 k-points) on 4 vCPUs (Intel Xeon).", "Together these used 64 vCPU-seconds."]}}